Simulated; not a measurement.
{"formula": "CsOsC3O3Cl3", "space_group": "P2_1/c", "property": "refractive index and optical absorption", "method": {"name": "r²SCAN by independent particles, moved to HSE06's gap, without excitons, local fields, phonons or spin–orbit coupling", "program": "dft", "known_error": "In our tests on 54 crystals with direct gaps over 1.2 eV, it missed the refractive index measured below the gap by 3% on average, while Abbe numbers were about a quarter too high, and absorption near the edge was often only half the measured."}, "notes": ["If p, d or f levels of Os form a band edge, spin–orbit coupling mixes them, which can brighten a weak or forbidden transition, though not one that parity forbids.", "If this gap lies between the filled and the empty d levels of Os, excitations within that shell can absorb light far below it.", "The onsets share the error of HSE06's gap. In our tests on 13 compounds of Ru, Rh or Os without moments, to which it gave under 2.3 eV, HSE06's gap was always wider than the measured one, by 0.35 eV on average.", "Coordinates of k are in the reciprocal axes of the conventional cell.", "The remaining notes are on the crystal's structure and ground state.", "The gap in r²SCAN is typically 20 to 30% too narrow, by our tests.", "With spin–orbit coupling a gap in r²SCAN is usually too narrow, so it needn't be nearer the real one than the gap without."], "caution": "Some of these results are doubtful; see the notes after them.", "values": {"refractive_index_at_long_wavelengths": 1.76, "electronic_permittivity": 3.09, "refractive_index_at_589_nm": 1.8, "refractive_index_at_589_nm_by_polarisation": {"at 15° from a": 1.78, "along b": 1.79, "at 15° from c": 1.82}, "birefringence_at_long_wavelengths": 0.035, "birefringence_at_589_nm": 0.042, "abbe_number": 27, "onset_of_direct_absorption_at_1_per_μm_eV": 5.09, "onset_above_band_gap_eV": 0.0, "onset_of_direct_absorption_at_10_per_μm_eV": 5.14, "direct_absorption_at_589_nm_per_μm": 0, "efficiency_of_an_ideal_solar_cell_0.5_μm_thick_by_direct_absorption_percent": 0.0}, "structure": {"cell": {"a": 9.991, "b": 9.398, "c": 11.147, "beta": 90.22}, "sites": [["Cs", "4e", 0.1215, 0.2495, 0.043], ["Os", "4e", 0.2943, 0.6193, 0.7885], ["C", "4e", 0.2739, 0.6813, 0.2909], ["C", "4e", 0.3696, 0.622, 0.6339], ["C", "4e", 0.4635, 0.6275, 0.8632], ["O", "4e", 0.2625, 0.5604, 0.2954], ["O", "4e", 0.4166, 0.6208, 0.5406], ["O", "4e", 0.4351, 0.1276, 0.5894], ["Cl", "4e", 0.0694, 0.5873, 0.7046], ["Cl", "4e", 0.1932, 0.6066, 0.9872], ["Cl", "4e", 0.3154, 0.1404, 0.2917]], "relaxed_in": "r²SCAN", "starting_structure": "a measured one from the Crystallography Open Database"}, "ground_state": {"method": "r²SCAN", "program": "dft", "energy_above_hull_meV_per_atom": 6, "magnetic_order": "none"}, "notes_on_the_results": {"notes": ["Every transition is moved up by 0.92 eV, which makes the least direct gap 5.09 eV, as in HSE06. That is also its band gap, to within 0.02 eV.", "The transition across r²SCAN's least direct gap, at a point near k = (0.39, 0, 0.45), is weak: its Kane energy 2|p|²/m is 0.16 eV, as a mean over polarisations. That is summed over the 2 transitions within about 0.03 eV of the lowest. The first transition at that point whose mean Kane energy is 1 eV or more lies 0.23 eV higher. But absorption is strong just above that gap, so the transition across the least direct gap doesn't describe the edge.", "The polarisations' onsets lie close together: their spread, from where one reaches 1 per μm to where all do, is 0.02 eV.", "Up to 12 eV, the mean ε₂, smoothed by 0.1 eV, has 8 peaks, of which the lowest in energy and the most prominent are 5.0 at 5.3 eV, 2.8 at 6.2 eV, 4.6 at 7.6 eV and 4.0 at 8.4 eV.", "Spin–orbit coupling, which is left out, narrows the least direct gap by 0.17 eV, and may move the onsets by as much.", "The remaining notes are on the crystal's structure and ground state.", "The ground state's band edges weren't searched for again with spin–orbit coupling, so its gap with that may be too wide."]}, "run_times": {"this_property": ["HSE06 single point with band energies (44 atoms, 4 k-points, bands at 6 k-points): 35 s on 32 vCPUs (AMD EPYC).", "r²SCAN single point with independent-particle optics (44 atoms, 3×3×3 k-mesh, 364 bands, k·p interpolation between the k-points): 80 s on 16 vCPUs (AMD EPYC).", "r²SCAN single point with independent-particle optics (44 atoms, 3×3×3 k-mesh, 1 k-point for the optics, 117 empty bands): 42 s on 16 vCPUs (AMD EPYC).", "Together these used 51 vCPU-minutes."]}}